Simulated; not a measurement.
{"formula": "SrCaF4", "space_group": "I4_1/amd", "property": "electric field gradients and quadrupole couplings", "method": {"name": "r²SCAN", "program": "dft", "known_error": "In our tests on 74 crystals, 83 quadrupole couplings of various elements lay typically 10% from the measured ones, and within 25% four times in five, though small ones can be far off."}, "notes": ["The gradients are for atoms at rest. Vzz is the tensor's principal value of largest size. A coupling is the size of eQVzz/h, for the isotope's tabulated quadrupole moment Q (Stone, IAEA, INDC(NDS)-0833, 2021).", "The remaining notes are on the crystal's structure and ground state.", "The gap of a halide in r²SCAN is typically 25 to 35% too narrow, by our tests."], "values": {"sites": {"Sr": {"Vzz_1e21_V_per_m2": 1.32, "asymmetry": 0.0, "isotope": "87Sr", "quadrupole_coupling_size_MHz": 9.76, "highest_NQR_line_MHz": 1.63}, "Ca": {"Vzz_1e21_V_per_m2": -0.33, "asymmetry": 0.0, "Vzz_axis": "along c", "isotope": "43Ca", "quadrupole_coupling_size_MHz": 0.325, "highest_NQR_line_MHz": 0.07}, "F": {"Vzz_1e21_V_per_m2": 0.88, "asymmetry": 0.67}}}, "structure": {"origin_choice": 2, "cell": {"a": 5.629, "c": 11.193}, "sites": [["Sr", "4a", 0, 0.75, 0.125], ["Ca", "4b", 0, 0.25, 0.375], ["F", "16f", 0.2638, 0, 0]], "relaxed_in": "r²SCAN", "starting_structure": "a calculated one from the Alexandria database"}, "ground_state": {"method": "r²SCAN", "program": "dft", "energy_above_hull_meV_per_atom": 14, "magnetic_order": "none"}, "run_times": {"this_property": ["r²SCAN single point with electric field gradients (12 atoms, 245 k-points): 7 s on 4 vCPUs (AMD EPYC)."]}}